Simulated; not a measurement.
{"formula": "Bi4MnTe7", "space_group": "C2/m", "property": "relaxed structure and formation energy", "method": {"name": "r²SCAN+rVV10", "program": "dft", "known_error": "On compounds with a large volume per atom in our tests, it missed measured formation enthalpies by 0.06 eV per atom and volumes by 1.7% on average. Its competing phases and elements may have used one too. Put on one zero, their energies agreed within 0.13 meV per atom in nine of ten, but about one magnetic run in fifty ended in another state."}, "notes": ["A learned potential took the relaxation's first steps, and DFT finished it. No distortion of lower symmetry was looked for, except any that an order of spins or orbitals brings, so the crystal may be unstable against one.", "The values with spin–orbit coupling rest on a further run, with no atom moved and the spins started along c. All the others leave it out. In our tests on four compounds of Pb, formation energies lay 0.12 eV per atom below measured enthalpies on average without the coupling, and 0.03 below with it.", "The hull is built from a list of measured and predicted phases of these elements, in the same method. Most of those were relaxed by a learned potential and then loosely by DFT, which in a few left the potential's cell as it was.", "In our tests the cohesive energies of 22 transition metals missed by 0.4 eV per atom on average, and a compound carries its elements' errors in proportion.", "Without spin–orbit coupling, which lowers free atoms of Tl, Pb, Bi and Po, the cohesive energy is too high.", "A label such as Bi1 counts that element's sites, in the structure's order.", "Our list of phases has no other structure of this formula, so none was compared.", "A non-collinear magnetic order, of which none was calculated, may be lower.", "Its gap is called direct or indirect in the zone of the magnetic cell, which is twice as large as the crystal's primitive cell and folds its bands.", "Its band edges weren't searched for again with spin–orbit coupling, so its gap with that may be too wide. Its two gaps alone don't show whether spin–orbit coupling has inverted the bands.", "Without spin–orbit coupling, the gap in r²SCAN+rVV10 of a compound of Pb, Bi or Po can be far wider than the real one, as it is in PbTe and Bi₂Te₃.", "With spin–orbit coupling a gap in r²SCAN+rVV10 is usually too narrow, unless the bands are inverted, so it needn't be nearer the real one than the gap without.", "r²SCAN+rVV10 can choose the wrong magnetic order, or give one to a crystal that really has none."], "structure": {"cell": {"a": 14.332, "b": 4.37, "c": 13.321, "beta": 105.26}, "sites": [["Bi", "4i", 0.1246, 0, 0.4314], ["Bi", "4i", 0.323, 0, 0.1575], ["Mn", "2a", 0, 0, 0], ["Te", "2d", 0, 0.5, 0.5], ["Te", "4i", 0.0244, 0, 0.7993], ["Te", "4i", 0.26, 0, 0.6491], ["Te", "4i", 0.3515, 0, 0.9464]], "relaxed_in": "r²SCAN+rVV10", "before_relaxation": {"source": "a guess, made by putting other elements into another crystal's structure, and relaxing or resizing it with learned potentials", "space_group": "C2/m", "cell": {"a": 14.424, "b": 4.444, "c": 13.396, "beta": 104.56}, "sites": [["Bi", "4i", 0.1243, 0, 0.4343], ["Bi", "4i", 0.3234, 0, 0.1513], ["Mn", "2a", 0, 0, 0], ["Te", "2d", 0, 0.5, 0.5], ["Te", "4i", 0.0281, 0, 0.7999], ["Te", "4i", 0.2594, 0, 0.6456], ["Te", "4i", 0.354, 0, 0.943]]}}, "values": {"formation_energy_eV_per_atom": -0.277, "energy_above_hull_meV_per_atom": 40, "cohesive_energy_eV_per_atom": 2.88, "band_gap_eV": 0.91, "gap_is_direct": true, "least_direct_gap_eV": 0.91, "density_g_per_cm3": 7.36, "volume_Å3_per_atom": 33.54, "magnetic_order": "antiferromagnetic", "kind_of_order_is_decided_in_this_method": true, "net_moment_μB_per_formula_unit": 0.0, "formation_energy_with_spin_orbit_eV_per_atom": -0.21, "band_gap_with_spin_orbit_eV": 0.08, "dimensions_of_bonding": 3, "is_polar": false, "nearest_neighbours_Å": {"Mn–Te": 2.79, "Bi–Te": 2.95}, "neighbours": {"Bi1": "6 Te at 3.04 to 3.25 Å [BiTe₆ octahedron, angles 87 to 94°]", "Bi2": "5 Te (1 at 2.95, 2 at 3.04 and 2 at 3.34 Å) [2 more Te at 3.80 Å]", "Mn": "6 Te (2 at 2.79 and 4 at 3.00 Å) [MnTe₆ octahedron, angles 87 to 93°]", "Te1": "4 Bi at 3.11 Å", "Te2": "1 Mn at 2.79 Å and 3 Bi (2 at 3.04 and 1 at 3.25 Å)", "Te3": "3 Bi (1 at 3.04 and 2 at 3.10 Å)", "Te4": "3 Bi (1 at 2.95 and 2 at 3.34 Å) and 2 Mn at 3.00 Å"}, "lowest_mixture_of_other_formulas": [{"formula": "Bi2Te3", "space_group": "R-3m", "share_of_atoms": 0.833, "formation_energy_eV_per_atom": -0.268, "structure_is_from": "the Materials Project"}, {"formula": "MnTe", "space_group": "P4/nmm", "share_of_atoms": 0.167, "formation_energy_eV_per_atom": -0.568, "structure_is_from": "our own calculations"}], "energy_above_that_mixture_meV_per_atom": 40}, "notes_on_the_results": {"notes": ["Through its 6 Te, Bi1 shares edges with 5 Bi, and corners with 4 Bi (Bi–Te–Bi 116 to 180°) and 1 Mn. Through its 5 Te, Bi2 shares edges with 4 Bi and 3 Mn, and corners with 2 Bi (Bi–Te–Bi 116°) and 2 Mn. Through its 6 Te, Mn shares edges with 6 Bi and 2 Mn, and corners with 6 Bi.", "The formation energy is relative to rhombohedral Bi, antiferromagnetic δ-Mn (lower in r²SCAN+rVV10 than its usual form) and trigonal Te.", "The MnTe in the mixture lies 12 meV per atom below its usual form, which is in space group P6_3/mmc (COD 1537607).", "The relaxed crystal is itself among the listed phases, one built by analogy with a form of Bi₄MnS₇."]}, "run_times": {"relaxation_and_ground_state": ["The learned potential PET-OMat, first guess at the structure, which DFT may not use (12 atoms): 11 s on 4 vCPUs (Intel Xeon).", "r²SCAN+rVV10 single point, 13 runs (spin-polarised): from 8 s (12 atoms, 36 k-points) to 27 s (24 atoms, 60 k-points) on 16 vCPUs (AMD EPYC), summing to 3.6 min.", "r²SCAN+rVV10 relaxation (12 atoms, 60 k-points, spin-polarised, 8 steps): 35 s on 16 vCPUs (AMD EPYC).", "r²SCAN+rVV10 single point with band energies, 6 runs (24 atoms, spin-polarised): from 24 s (20 k-points, bands at 12 k-points) to 94 s (60 k-points, bands at 73 k-points) on 16 vCPUs (AMD EPYC), summing to 5.4 min.", "r²SCAN+rVV10+SOC single point with band energies (24 atoms, 20 k-points, bands at 12 k-points): 12 min on 16 vCPUs (AMD EPYC).", "Together these used 5.7 vCPU-hours."]}}